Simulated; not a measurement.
{"formula": "Ba2InGeSe5", "space_group": "Cmc2_1", "property": "electric field gradients and quadrupole couplings", "method": {"name": "r²SCAN+rVV10", "program": "dft", "known_error": "In our tests on 74 crystals, 83 quadrupole couplings of various elements lay typically 10% from the measured ones, and within 25% four times in five, though small ones can be far off."}, "notes": ["The gradients are for atoms at rest. Vzz is the tensor's principal value of largest size. A coupling is the size of eQVzz/h, for the isotope's tabulated quadrupole moment Q (Stone, IAEA, INDC(NDS)-0833, 2021). A site's number counts its element's sites in the structure's order.", "Spin–orbit coupling is left out, which can move the gradients at and beside In. In our tests it moved some heavy elements' by next to nothing, and Bi's in Bi₂Se₃ by over half."], "caution": "Some of these results are doubtful; see the notes after them.", "structure": {"cell": {"a": 4.25, "b": 19.103, "c": 12.76}, "sites": [["Ba", "4a", 0, 0.1156, 0], ["Ba", "4a", 0, 0.1268, 0.3879], ["In", "4a", 0, 0.4334, 0.2344], ["Ge", "4a", 0, 0.2289, 0.6687], ["Se", "4a", 0, 0.0428, 0.6246], ["Se", "4a", 0, 0.2841, 0.0388], ["Se", "4a", 0, 0.3035, 0.3106], ["Se", "4a", 0, 0.3542, 0.6915], ["Se", "4a", 0, 0.4986, 0.4093]], "relaxed_in": "r²SCAN+rVV10", "starting_structure": "a calculated one from the Alexandria database"}, "values": {"sites": {"Ba1": {"Vzz_1e21_V_per_m2": -8.42, "asymmetry": 0.39, "isotope": "137Ba", "quadrupole_coupling_size_MHz": 48.0, "highest_NQR_line_MHz": 24.6}, "Ba2": {"Vzz_1e21_V_per_m2": 3.82, "asymmetry": 0.35, "isotope": "137Ba", "quadrupole_coupling_size_MHz": 21.8, "highest_NQR_line_MHz": 11.1}, "In": {"Vzz_1e21_V_per_m2": 6.74, "asymmetry": 0.29, "Vzz_axis": "towards a neighbouring Se", "isotope": "115In", "quadrupole_coupling_size_MHz": 126, "highest_NQR_line_MHz": 20.8}, "Ge": {"Vzz_1e21_V_per_m2": -9.1, "asymmetry": 0.06, "isotope": "73Ge", "quadrupole_coupling_size_MHz": 43.1, "highest_NQR_line_MHz": 7.18}, "Se1": {"Vzz_1e21_V_per_m2": -22.9, "asymmetry": 0.78}, "Se2": {"Vzz_1e21_V_per_m2": 28.4, "asymmetry": 0.74}, "Se3": {"Vzz_1e21_V_per_m2": -14.8, "asymmetry": 0.97}, "Se4": {"Vzz_1e21_V_per_m2": 29.3, "asymmetry": 0.22}, "Se5": {"Vzz_1e21_V_per_m2": 21.5, "asymmetry": 0.16}}}, "ground_state": {"method": "r²SCAN+rVV10", "program": "dft", "energy_above_hull_meV_per_atom": 99, "magnetic_order": "none"}, "notes_on_the_results": {"notes": ["By Löwdin's projections, In's p orbital along the axis of Vzz holds 0.51 electrons, and the two across it 0.55 each on average. These counts move charge from anions to cations, so they compare only between sites with like neighbours, and to about 0.03 electron. In our tests an imbalance of under 0.2 electron followed the gradient poorly.", "At Ba1, Ba2, Ge, Se1, Se2, Se3, Se4 and Se5, a coarser mesh of k-points may change the gradient by up to a quarter, or by 0.04 × 10²¹ V/m² where it is small.", "Where the asymmetry is near 1, Vzz's sign and axis say little."]}, "run_times": {"this_property": ["r²SCAN+rVV10 single point with electric field gradients, 2 runs (18 atoms): 46 s (180 k-points) and 1.7 min (432 k-points) on 16 vCPUs (AMD EPYC).", "r²SCAN+rVV10 single point (18 atoms, 180 k-points): 62 s on 16 vCPUs (AMD EPYC).", "Together these used 55 vCPU-minutes."]}}